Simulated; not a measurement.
{"fragment": "NO", "formula": "NO", "face": "Ir(111)", "about": "Part of a network of reactions for the thermal atomic layer deposition of Ir on itself. The slab was cut from the crystal at rev-vdW-DF2's lattice (a = 3.859 Å), and is 11.1 Å thick, with its lowest 67% of atoms held. In rev-vdW-DF2's tests of this slab with Cl, CO and an adatom, a finer k-mesh than the energies' moved an energy of adsorption by up to 0.02 eV (1.0%), a wider cell (where the site was the same) by 0.05 eV (2.3%), and more held layers by 0.06 eV (2.9%), where the percentages are of those energies' mean size.", "method": "Plane-wave PAW DFT. rev-vdW-DF2 made the structures and vibrations, from starts that learned potentials proposed, and r²SCAN+rVV10, optB88-vdW and RPBE are single points on those structures. optB88-vdW is close kin to rev-vdW-DF2, so their agreement shows little, and RPBE has no dispersion, so it binds large fragments too weakly. A star marks what is adsorbed. Each fragment is alone in its cell on a clean face, where a film that grows is crowded and rough. Energies are electronic, with no zero-point energy unless they say so. The slab is Ir96, with its lowest 64 atoms held, in a cell of 1.03 nm² by 27.5 Å, with a dipole correction. Its k-mesh is 2×2 shifted for structures and 3×3 shifted for energies, which are extrapolated from a Gaussian smearing of 0.2 eV. Each energy had a search for lower electronic states. rev-vdW-DF2's also tested for a magnet, and the other methods have spin only where it found one. Free molecules and solids were relaxed in rev-vdW-DF2 too, in cells and meshes of their own, and each method has one cutoff for them and the slab. Atoms count as bonded within 1.22 times the sum of their covalent radii plus 0.1 Å, and hollows of different stacking aren't told apart. Wavenumbers are with the slab held still, so by the reduced mass the stretch of a bond to one of its atoms is too low, by up to about half where that atom is much the lighter.", "search": "The learned potential PET-MAD relaxed 40 starts, which were made by docking it at random sites. It then tried 16 changes to the lowest. Another learned potential relaxed 48 more starts. DFT relaxed 4 of the proposed structures.", "known_errors": ["Against 9 binding energies of H, O and small molecules on Ru, Rh and Ir, derived from measurements, the mean absolute error was 0.33 eV (29% of the mean size) in rev-vdW-DF2, 0.49 (43%) in r²SCAN+rVV10, 0.33 (29%) in optB88-vdW and 0.29 (25%) in RPBE. In rev-vdW-DF2, all of them were too strong. RPBE's error is mostly that of NH₃ and two alkanes, which it binds too weakly or not at all. In rev-vdW-DF2, 7 differences between them of over 0.2 eV (0.61 on average) were 25% off, and 100% had the right sign. So rev-vdW-DF2 missed our pass mark (0.2 eV and 25%, with differences under 50% off and 85% right in sign). Trends between faces are barely tested. No measured case had a halogen, a precursor or a large ligand, or was on Mo or a compound.", "A random 75 early fragments were searched again, about three times as hard and from another seed. In rev-vdW-DF2 that found a state over 0.1 eV lower (3% of a mean formation energy) in 6 of them, by at most 0.8 eV. The larger ones among them had had about 50 to 65 starts on PET-MAD, where later ones have 112."], "adsorption_energy_eV": {"reaction": "NO(g) → NO*", "unpaired_electrons_in_the_gas": 1, "rev-vdW-DF2": -2.24, "r²SCAN+rVV10": -2.26, "optB88-vdW": -2.15, "RPBE": -1.55, "range": "0.71 eV, 35% of their mean size (0.11 eV without RPBE)", "signs": "agree"}, "formation_energy_eV": {"reaction": "NH3(g) + H2O(g) → NO* + 2.5 H2(g)", "rev-vdW-DF2": 1.98, "r²SCAN+rVV10": 2.2, "optB88-vdW": 1.95, "RPBE": 2.55, "range": "0.60 eV, 28% of their mean size (0.25 eV without RPBE)", "signs": "agree"}, "desorption": {"about": "Whole, by detailed balance with an ideal gas, assuming that every collision sticks with no barrier, on 15 sites a nm². It may react sooner. The adsorbate's atoms vibrate harmonically on a rigid slab, with imaginary modes and those under 50 cm⁻¹ raised to that, which understates the entropy of what is loosely bound.", "°C": [200, 300, 400], "rev-vdW-DF2_zero_point_change_on_adsorbing_eV": 0.06, "free_energy_of_adsorption_at_10_Pa_eV": {"rev-vdW-DF2": [-0.99, -0.74, -0.49], "r²SCAN+rVV10": [-1.01, -0.76, -0.51], "optB88-vdW": [-0.9, -0.65, -0.4], "RPBE": [-0.3, -0.05, 0.2]}, "log10_rate_constant_per_s": {"rev-vdW-DF2": [-6.4, -2.4, 0.4], "r²SCAN+rVV10": [-6.6, -2.6, 0.2], "optB88-vdW": [-5.4, -1.6, 1.1], "RPBE": [0.9, 3.7, 5.6], "range": [7.5, 6.3, 5.4], "range_without_RPBE": [1.2, 1.0, 0.9]}}, "in_rev-vdW-DF2": {"bonded": "N to 3 Ir", "bonds_to_the_slab_Å": {"N1–Ir(s)": [2.07, 2.08, 2.08]}, "own_bonds_Å": {"N1–O2": 1.21}, "bader_charge_e": -0.52, "bader_charges_e": {"N1": -0.15, "O2": -0.37}, "work_function_eV": {"clean": 5.75, "with_it": 5.92}, "d_band_centre_of_the_bonded_atoms_when_clean_eV": -2.13, "largest_move_of_a_slab_atom_Å": 0.1, "wavenumbers_cm-1": "162 166 343 391 396 1453", "poses_and_their_eV_above_it_on_the_structures_mesh": [["N to 3 Ir", 0.0], ["N to 1 Ir", 0.07], ["N to 3 Ir", 0.09], ["N to 2 Ir", 0.13]], "structure_Å": "N1 0.00 0.00 1.37; O2 0.00 0.00 2.58; Ir(s) -1.42 -0.80 0.08; Ir(s) 1.40 -0.81 0.08; Ir(s) -0.02 1.63 0.08"}, "run_times": ["a search for a fragment's poses with the learned potential PET-MAD (98 atoms): 179 s on 16 vCPUs (AMD EPYC).", "relaxations with a learned potential, and not DFT (98 atoms): 6 s on one shared H100.", "rev-vdW-DF2 relaxation of a slab, 5 runs (96 to 98 atoms): 58 to 96 s each on 16 vCPUs (AMD EPYC).", "rev-vdW-DF2 single point on a slab, with a search for lower electronic states, 4 runs (96 to 98 atoms): 30 to 457 s each on 16 vCPUs (AMD EPYC).", "r²SCAN+rVV10 single point on a slab, with a search for lower electronic states, 2 runs (96 to 98 atoms): 195 to 206 s each on 16 vCPUs (AMD EPYC).", "optB88-vdW single point on a slab, with a search for lower electronic states, 2 runs (96 to 98 atoms): 52 to 65 s each on 16 vCPUs (AMD EPYC).", "RPBE single point on a slab, with a search for lower electronic states, 2 runs (96 to 98 atoms): 39 to 44 s each on 16 vCPUs (AMD EPYC).", "rev-vdW-DF2 force constants of an adsorbate by finite differences in the DFT code (98 atoms): 310 s on 16 vCPUs (AMD EPYC)."]}